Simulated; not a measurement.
{"formula": "Y5Ir0.5Rh1.5In4", "space_group": "Pbam", "property": "random alloy", "of": {"alloy": "Y5(Ir1-xRhx)2In4", "x": 0.75}, "method": {"name": "r²SCAN on a special quasirandom cell of 88 atoms, at 0 K and without the entropy of mixing", "program": "The DFT code, and icet 4.0 for the arrangement", "known_error": "We have no test on such alloys, and in our tests on eight alloys of two metals, the mixing energy missed the measured or fitted one by 17 meV per atom on average, and by 48 in Cu–Au."}, "notes": ["In our tests two codes' mixing energies differed by up to 1.3 meV per atom, which here would be 0.04 eV in the interaction parameter.", "Neither end member was found to have moments, and the cell was calculated without spin.", "The cell holds only 4 Ir atoms, so it is a rough stand-in for a random alloy.", "The formation energy is relative to hcp Y (ferromagnetic in r²SCAN, unlike the real metal; the moments lower that metal by about 40 meV per Y atom), fcc Ir, fcc Rh and tetragonal In."], "values": {"mixing_energy_meV_per_atom": -0.7, "interaction_parameter_eV_per_shared_site": -0.02, "formation_energy_eV_per_atom": -0.787, "density_g_per_cm3": 7.24, "volume_Å3_per_atom": 24.06, "volume_above_vegards_law_percent": 0.0}, "structure": {"cell": {"a": 8.024, "b": 18.165, "c": 3.632}, "sites": [["Y", "2a", 0, 0, 0], ["Y", "4g", 0.115, 0.4122, 0], ["Y", "4g", 0.2438, 0.2214, 0], [{"Ir": 0.25, "Rh": 0.75}, "4h", 0.0179, 0.305, 0.5], ["In", "4h", 0.0716, 0.8497, 0.5], ["In", "4h", 0.2086, 0.5691, 0.5]], "relaxed_in": "r²SCAN", "starting_structure": "one between the relaxed Y5Ir2In4 and Y5Rh2In4, both begun in the structure of Y5Ir2In4, which is a calculated one from the Materials Cloud three-dimensional crystals database, as copied in the data set Massive Atomic Diversity"}, "ground_state": {"method": "r²SCAN", "program": "dft", "energy_above_hull_meV_per_atom": 0}, "notes_on_the_results": {"notes": ["The mixing energy takes the end members on the cell's own k-points, and would be −0.6 meV per atom with them on their usual meshes. In our tests on small cells of metals, the k-points left errors of up to 4 meV per atom in the mixing energy.", "The structure is the supercell's average, in Y5Ir2In4's symmetry, and the atoms lie up to 0.02 Å from its sites. A learned potential took the relaxation's first steps, and DFT finished it."]}, "run_times": {"this_property": ["The learned potential PET-MAD, first guess at the structure, which DFT may not use, 2 runs (22 atoms): 16 to 18 s each on 4 vCPUs.", "r²SCAN single point, 2 runs (22 atoms): 15 s (64 k-points, light settings) and 46 s (20 k-points, spin-polarised) on 4 vCPUs (AMD EPYC).", "r²SCAN single point, 3 runs (22 atoms): from 16 s to 20 s (both of those: 64 k-points, spin-polarised, light settings) on 16 vCPUs (AMD EPYC), summing to 54 s.", "r²SCAN relaxation, 2 runs (22 atoms, 4 steps): 21 s (80 k-points) and 36 s (180 k-points) on 16 vCPUs (AMD EPYC).", "r²SCAN single point with band energies (22 atoms, 96 k-points, bands at 118 k-points): 42 s on 16 vCPUs (AMD EPYC).", "r²SCAN single point with density of states (22 atoms, 32 k-points, 256-point k-mesh for the density of states): 17 s on 16 vCPUs (AMD EPYC).", "r²SCAN+SOC single point with density of states (22 atoms, 32 k-points, 256-point k-mesh for the density of states): 74 s on 16 vCPUs (AMD EPYC).", "r²SCAN single point, 2 runs (22 atoms): 24 s (64 k-points, light settings) and 39 s (20 k-points, spin-polarised) on 4 vCPUs (AMD EPYC).", "r²SCAN single point, 6 runs: from 17 s (22 atoms, 64 k-points, spin-polarised, light settings) to 6.0 min (88 atoms, 60 k-points) on 16 vCPUs (AMD EPYC), summing to 9.9 min.", "r²SCAN relaxation, 3 runs: from 25 s (22 atoms, 80 k-points, 4 steps) to 5.9 min (88 atoms, 24 k-points, 5 steps) on 16 vCPUs (AMD EPYC), summing to 6.8 min.", "r²SCAN single point with band energies (22 atoms, 96 k-points, bands at 118 k-points): 51 s on 16 vCPUs (AMD EPYC).", "The learned potential PET-MAD, relaxations of the shaken end members, with the choice of their supercell (88 atoms): 64 s on 4 vCPUs (AMD EPYC).", "icet and the learned potential PET-MAD, search for a special quasirandom structure, and its relaxation to start DFT from (88 atoms): 53 s on 4 vCPUs (AMD EPYC).", "Together these used 6.1 vCPU-hours.", "Of these, the runs added for a random alloy's supercell (methods run: a learned potential, r²SCAN) used 5.7 vCPU-hours.", "A calculation may also rest on runs that weren't added for it.", "Its runs, timed or not, include those on its pure end members."]}}